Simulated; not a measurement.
{"formula": "Ba", "space_group": "Im-3m", "property": "relaxed structure and ground state", "method": {"name": "LDA", "program": "dft", "in_general": "The crystal is relaxed with density functional theory in a plane-wave PAW code, using LDA, the local density approximation, with spin. DFT starts from a learned potential's guess (PET-MAD or PET-OMat) where that lies near the starting structure, and from the starting structure too where the guess goes far. A few collinear magnetic orders are tried wherever a moment survives, and the relaxation keeps the starting symmetry unless such an order lowers it. All this is at 0 K, for perfectly ordered crystals, without zero-point energy, spin–orbit coupling, a Hubbard U or long-range dispersion forces."}, "values": {"volume_Å3_per_atom": 53.82, "density_g_per_cm3": 4.24, "formation_energy_eV_per_atom": 0.0, "band_gap_eV": 0.0, "magnetic_order": "none"}, "structure": {"cell": {"a": 4.757}, "sites": [["Ba", "2a", 0, 0, 0]], "relaxed_in": "LDA", "starting_structure": "a measured one from the Crystallography Open Database", "before_relaxation": {"space_group": "Im-3m", "cell": {"a": 5.025}, "sites": [["Ba", "2a", 0, 0, 0]]}}, "measured": ["Measured at 300 K: a = 5.025 Å (Wyckoff, Crystal Structures, volume 1, 1963; COD 9008529). The relaxed volume is 15.2% smaller."], "notes_on_the_results": {"notes": ["Relaxed Ba: space group Im-3m, 1 atom in the primitive cell, 53.82 Å³ per atom, 4.24 g/cm³", "Neighbours: Ba has 14 Ba (8 at 4.12 and 6 at 4.76 Å).", "Formation energy: 0.000 eV per atom, from bcc Ba (space group Im-3m).", "Magnetism: no moments survive from a start with parallel spins.", "Band gap (LDA): none, so it is a metal. The density of states at the Fermi level, averaged over about 0.1 eV, is 1.19 per eV per atom."]}, "run_times": {"this_calculation": ["LDA single point (1 atom, 6×6×6 k-mesh, spin-polarised): 1 s on 4 vCPUs (AMD EPYC).", "LDA relaxation, 2 runs (1 atom): 4 s (16×16×16 k-mesh, 4 steps) and 5 s (12×12×12 k-mesh, 6 steps) on 4 vCPUs (AMD EPYC).", "LDA single point with band energies (1 atom, 10×10×10 k-mesh, bands at 145 k-points): 1 s on 4 vCPUs (AMD EPYC).", "Together these used 44 vCPU-seconds."]}}